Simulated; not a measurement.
{"step": "Al(iPr-amd)(C2H5)* → Al(C2H5)* + iPr-amd*", "abbreviations": {"iPr-amd": "N,N'-diisopropylacetamidinate, C8H17N2"}, "face": "CoAl(110)", "about": "Part of a network of reactions for the thermal atomic layer deposition of CoAl on itself. The slab was cut from the crystal at rev-vdW-DF2's lattice (a = 2.839 Å), and is 6.2 Å thick, with its lowest 50% of atoms held and Al and Co outermost. It's the face that NiAl and RhAl have lowest in rev-vdW-DF2, and its surface energy is 5% above that of CoAl's own lowest, (210), at the middle of the film's range of chemical potentials. In rev-vdW-DF2's tests of this slab with Cl, CO and an adatom, a finer k-mesh than the energies' moved an energy of adsorption by up to 0.02 eV (0.8%), a wider cell (where the site was the same) by 0.006 eV (0.3%), and more held layers by 0.04 eV (1.9%), where the percentages are of those energies' mean size. The clean slab has no moment in rev-vdW-DF2, but r²SCAN+rVV10 has a magnetic state that is 41 meV an atom lower, which isn't used.", "method": "Plane-wave PAW DFT in our DFT code. rev-vdW-DF2 made the structures and vibrations, from starts that learned potentials proposed, and r²SCAN+rVV10, optB88-vdW and RPBE are single points on those structures. optB88-vdW is close kin to rev-vdW-DF2, so their agreement shows little, and RPBE has no dispersion, so it binds large fragments too weakly. A star marks what is adsorbed. Each fragment is alone in its cell on a clean face, where a film that grows is crowded and rough. Energies are electronic, with no zero-point energy unless they say so. The slab is Al56Co56, with its lowest 56 atoms held, in a cell of 1.60 nm² by 25 Å, with a dipole correction. Its k-mesh is 2×2 shifted for structures and 2×2 shifted for energies, which are extrapolated from a Gaussian smearing of 0.2 eV. Each energy had a search for lower electronic states. rev-vdW-DF2's also tested for a magnet, and the other methods have spin only where it found one. Wavenumbers are with the slab held still, so by the reduced mass the stretch of a bond to one of its atoms is too low, by up to about half where that atom is much the lighter. Reactants and products are each at their lowest found, and apart, from runs that aren't among those timed here. Atoms count as bonded within 1.22 times the sum of their covalent radii plus 0.1 Å, and hollows of different stacking aren't told apart.", "search": "The learned potential PET-MAD began 32 scans, and refined the lowest, which it also tried at 24 other places. Another learned potential climbed from 32 copies of the lowest tops. DFT tried 4 of the lowest paths, and a lower one may exist. Moves between sites and conformers are taken to be faster than the step. One calculator jumped between all these structures, which is the likely cause of any warning on its trajectory's energy.", "known_errors": ["Against 15 barriers of small molecules on Ru, Rh, Ir and NiAl, derived from measurements (three are those of functionals that match molecular beams, one of them RPBE), the mean absolute error was 0.41 eV (46% of the mean size) in rev-vdW-DF2, 0.50 (55%) in r²SCAN+rVV10, 0.35 (39%) in optB88-vdW and 0.16 (18%) in RPBE. On average rev-vdW-DF2 put the 7 from the gas 0.56 eV (77%) too low, the 5 splittings on the surface 0.29 eV (31%) too low and the 3 recombinations 0.28 eV (22%) too high. In rev-vdW-DF2, 29 differences between them of over 0.2 eV (0.87 on average) were 58% off, and 86% had the right sign. So rev-vdW-DF2 missed our pass mark (0.2 eV and 25%, with differences under 50% off and 85% right in sign). RPBE met it. Trends between faces are barely tested. No measured case had a halogen, a precursor or a large ligand, or was on Mo or a silicide.", "In all 26 whole reactions that were checked against tabulated enthalpies (of metal halides, carbonyls and RuO₄), all four methods put the way from the gaseous precursor to the film too far uphill, by a mean 1.6 to 1.9 eV a molecule (47% to 57% of the mean size). Their spread doesn't show this error, and how it's shared among the steps is unknown.", "A random 162 steps were searched again on PET-MAD alone, about three times as hard and from another seed. In rev-vdW-DF2 its top was over 0.1 eV lower (about 14% of a typical barrier) in 24, and that much higher in 11. Only 10 of the lower ones were converged saddles that lead to the products, and those were at most 0.5 eV lower.", "As a test of the program alone, VASP made r²SCAN+rVV10 single points on the same structures for 1099 steps of smaller fragments without spin. Its barriers differed from our DFT code's by a mean 0.004 eV (0.6% of their mean size), and by at most 0.03."], "outcome": "The top is a saddle that was converged on DFT's forces, with a negative curvature along its mode. DFT relaxations from its two sides gave the structures before and after it. Those could stop at 0.05 eV/Å, so either may be a shelf and no true minimum.", "top_above_the_reactants_eV": {"rev-vdW-DF2": 0.43, "r²SCAN+rVV10": 0.29, "optB88-vdW": 0.6, "RPBE": 1.09, "range": "0.80 eV, 133% of their mean size (0.31 eV without RPBE)"}, "reaction_energy_eV": {"rev-vdW-DF2": -0.1, "r²SCAN+rVV10": -0.27, "optB88-vdW": 0.09, "RPBE": 0.36, "range": "0.63 eV, 307% of their mean size (0.36 eV without RPBE)", "signs": "differ"}, "rates": {"about": "By transition-state theory, at kT/h over the highest in free energy of the top and the two sides, with no tunnelling, diffusion or count of equivalent paths. Where two fragments meet, a constant is per site, and is to be multiplied by both coverages. The adsorbate's atoms vibrate harmonically on a rigid slab, with imaginary modes and those under 50 cm⁻¹ raised to that, which understates the entropy of what is loosely bound.", "°C": [200, 300, 400], "forward": {"rev-vdW-DF2_zero_point_change_to_the_top_eV": -0.03, "rev-vdW-DF2_prefactor_over_the_top_at_300_°C_per_s": "1.2e+11", "log10_rate_constant_per_s": {"rev-vdW-DF2": [6.8, 7.5, 8.0], "r²SCAN+rVV10": [8.3, 8.7, 9.1], "optB88-vdW": [4.9, 6.0, 6.7], "RPBE": [-0.3, 1.7, 3.1], "range": [8.6, 7.0, 6.0], "range_without_RPBE": [3.4, 2.7, 2.4]}}, "backward": {"rev-vdW-DF2_zero_point_change_to_the_top_eV": -0.01, "rev-vdW-DF2_prefactor_over_the_top_at_300_°C_per_s": "7.5e+11", "log10_rate_constant_per_s": {"rev-vdW-DF2": [6.3, 7.3, 8.0], "r²SCAN+rVV10": [6.0, 7.0, 7.7], "optB88-vdW": [6.5, 7.4, 8.1], "RPBE": [4.2, 5.5, 6.5], "range": [2.3, 1.9, 1.6], "range_without_RPBE": [0.5, 0.4, 0.4]}}}, "in_rev-vdW-DF2": {"apart": {"Al(iPr-amd)(C2H5)*": "Al to 1 Al and 1 Co; N to 1 Al", "Al(C2H5)*": "Al to 2 Al and 2 Co", "iPr-amd*": "C to 1 Co; N to 1 Al and 1 Co (×2)"}, "along_the_path": {"before": {"eV_against_the_top_on_the_structures_mesh": -0.02, "parting_Al1–N25_Å": 2.17, "bonded": "Al to 2 Al and 1 Co; C to 1 Co; N to 1 Al and 1 Co; N to 1 Co"}, "top": {"eV_against_the_top_on_the_structures_mesh": 0.0, "parting_Al1–N25_Å": 2.47, "bonded": "Al to 2 Al and 1 Co; C to 1 Co; N to 1 Al and 1 Co; N to 1 Co; H to 1 Co"}, "after": {"eV_against_the_top_on_the_structures_mesh": -0.41, "parting_Al1–N25_Å": 3.56, "bonded": "Al to 2 Al and 2 Co; C to 1 Co; N to 1 Al and 1 Co (×2); H to 1 Co"}}, "at_the_top": {"bonds_to_the_slab_Å": {"Al1–Co(s)": [2.27], "Al1–Al(s)": [2.66, 2.98], "C13–Co(s)": [2.06], "N14–Al(s)": [1.98], "N14–Co(s)": [2.03], "N25–Co(s)": [2.1], "H29–Co(s)": [1.82]}, "own_bonds_Å": {"Al1–C2": 1.99, "C2–C5": 1.54, "C9–C13": 1.52, "C13–N14": 1.44, "N14–C15": 1.5, "C15–C17": 1.53, "C15–C21": 1.52, "Al1–N25": 2.47, "C13–N25": 1.41, "N25–C26": 1.5, "C26–C28": 1.51, "C26–C32": 1.54}, "bader_charge_e": -0.17, "bader_charges_e": {"Al1": 1.74, "C2": -0.66, "C5": 0.03, "C9": 0.01, "C13": 0.56, "N14": -1.25, "C15": 0.3, "C17": 0.01, "C21": 0.02, "N25": -1.13, "C26": 0.32, "C28": 0.0, "C32": 0.02}, "work_function_eV": {"clean": 5.01, "with_it": 3.93}, "d_band_centre_of_the_bonded_atoms_when_clean_eV": -0.72, "largest_move_of_a_slab_atom_Å": 0.31, "wavenumbers_cm-1": "48i 51 77 86 91 101 115 123 137 144 159 181 194 205 216 224 230 231 243 249 269 285 292 329 356 368 398 416 433 468 495 543 590 609 616 636 748 774 815 864 889 897 901 918 929 930 937 955 972 997 1064 1087 1095 1115 1128 1145 1154 1177 1206 1214 1271 1281 1282 1326 1336 1346 1351 1354 1360 1361 1368 1395 1416 1416 1420 1430 1433 1435 1442 1445 1449 1451 1461 2595 2754 2914 2915 2924 2925 2931 2938 2952 2963 2966 2976 2985 2988 2991 3002 3002 3017 3024 3030 3033 3060", "structure_Å": "Al1 0.00 0.00 1.92; C2 0.04 -0.83 3.73; H3 -0.98 -1.19 3.95; H4 0.29 -0.09 4.51; C5 1.03 -2.00 3.77; H6 0.78 -2.77 3.02; H7 2.06 -1.68 3.55; H8 1.03 -2.49 4.75; C9 -1.05 4.52 2.81; H10 -0.54 5.44 2.48; H11 -0.76 4.34 3.86; H12 -2.13 4.72 2.79; C13 -0.63 3.37 1.91; N14 0.76 3.35 1.53; C15 1.82 3.48 2.59; H16 2.75 3.24 2.03; C17 2.03 4.86 3.21; H18 1.99 5.64 2.44; H19 1.30 5.10 3.99; H20 3.03 4.89 3.67; C21 1.71 2.39 3.66; H22 1.80 1.39 3.20; H23 2.53 2.49 4.38; H24 0.76 2.44 4.21; N25 -1.28 2.12 1.99; C26 -2.47 2.08 2.90; H27 -3.03 3.03 2.79; C28 -3.44 0.97 2.58; H29 -4.02 1.16 1.63; H30 -4.23 0.92 3.33; H31 -2.95 -0.02 2.52; C32 -2.06 1.93 4.38; H33 -1.31 2.66 4.69; H34 -1.66 0.92 4.57; H35 -2.95 2.07 5.01; Al(s) 0.96 2.09 0.02; Al(s) -1.51 0.54 -0.21; Co(s) 0.83 -0.29 -0.17; Co(s) -1.55 3.01 0.11; Co(s) 0.76 4.59 -0.09; Co(s) -3.82 1.34 -0.18"}}, "notes": ["Whatever has over nine atoms other than H is in a wider cell than the rest. Each energy is taken against its own cell's clean slab."], "run_times": ["a search for a fragment's poses with the learned potential PET-MAD (147 atoms): 2,172 s on 16 vCPUs (Intel Xeon).", "a search for a step's saddles with the learned potential PET-MAD (147 atoms): 2,803 s on 16 vCPUs (Intel Xeon).", "rev-vdW-DF2 search for a saddle and its ends in our DFT code, with the learned potential PET-MAD choosing the steps, 2 runs (147 atoms): 692 to 1,159 s each on 16 vCPUs (AMD EPYC, Intel Xeon).", "rev-vdW-DF2 relaxation of a slab in our DFT code (112 atoms): 90 s on 16 vCPUs (AMD EPYC).", "rev-vdW-DF2 single point on a slab in our DFT code, with a search for lower electronic states, 3 runs (112 to 147 atoms): 39 to 1,688 s each on 16 vCPUs (AMD EPYC).", "r²SCAN+rVV10 single point on a slab in our DFT code, with a search for lower electronic states, 2 runs (112 to 147 atoms): 203 to 229 s each on 16 vCPUs (AMD EPYC).", "optB88-vdW single point on a slab in our DFT code, with a search for lower electronic states, 2 runs (112 to 147 atoms): 46 to 59 s each on 16 vCPUs (AMD EPYC).", "RPBE single point on a slab in our DFT code, with a search for lower electronic states, 2 runs (112 to 147 atoms): 36 to 37 s each on 16 vCPUs (AMD EPYC).", "searches for saddles and their ends with a learned potential, and not DFT (147 atoms): 33 s on one shared H100.", "rev-vdW-DF2 force constants of an adsorbate by finite differences in our DFT code, 6 runs (147 atoms): 800 to 1,739 s each on 16 vCPUs (AMD EPYC, Intel Xeon)."]}